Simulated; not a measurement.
{"formula": "NaSi", "space_group": "C2/c", "property": "point defect", "of": {"defect": "Al on Si's site", "site": ["Si", "8f", 0.0951, 0.4557, 0.8583]}, "method": {"name": "r²SCAN supercell at one k-point, searched from several starting structures in PBEsol, corrected for its size, and set against HSE06's band edges", "program": "VASP 6.6.1, with our DFT code for the band edges and the permittivity, and pydefect 0.10.1 for the correction", "known_error": "Twenty-four acceptors' levels were 0.26 eV from measured ones on average, and mostly too deep, and localised holes were up to 0.8 eV too deep; formation energies were 0.5 eV off for Schottky and Frenkel pairs, nearly all in halides, and a like calculation of neutral oxygen vacancies was 0.8 eV off."}, "notes": ["Aligned by the mean electrostatic potential, HSE06's valence-band top lies 0.19 eV below r²SCAN's, and its conduction-band bottom 0.01 eV below r²SCAN's, whose gap is 1.50 eV with the supercell's settings. Unless it is said below, a deep level stays put while those edges move, so its depth changes by that edge's shift.", "Only the nearest neighbours are listed, so longer bonds may be left out.", "The remaining notes are on the crystal's structure and ground state.", "The gap in r²SCAN is typically 20 to 30% too narrow, by our tests."], "caution": "Some of these results are doubtful; see the notes after them.", "structure": {"cell": {"a": 12.096, "b": 6.43, "c": 11.062, "beta": 118.26}, "sites": [["Na", "8f", 0.1348, 0.0907, 0.4563], ["Na", "8f", 0.1455, 0.3358, 0.1439], ["Si", "8f", 0.0644, 0.1973, 0.6912], ["Si", "8f", 0.0951, 0.4557, 0.8583]], "relaxed_in": "r²SCAN", "starting_structure": "a measured one from the Crystallography Open Database"}, "values": {"host_band_gap_eV": 1.68, "stable_charges": [1, 0, -1], "further_charges_may_be_stable": true, "transition_levels": [{"charges": "+1/0", "above_valence_band_eV": null, "below_conduction_band_eV": null}, {"charges": "0/-1", "above_valence_band_eV": 0.73, "below_conduction_band_eV": 0.94}], "formation_energy_with_fermi_level_at_valence_band_top_eV": {"+1": 1.06, "0": 1.13, "-1": 1.86}, "formation_energy_with_fermi_level_in_mid_gap_eV": 1.02, "growth_for_these_energies": {"favours_the_defect": "most", "chemical_potentials_from_elements_at_0_K_eV": {"Al": -0.3, "Si": -0.14}, "in_equilibrium_with": ["elemental Na", "solid NaAlSi from the Materials Project"]}, "unpaired_electrons": {"+1": 0, "0": 1, "-1": 0}}, "ground_state": {"method": "r²SCAN", "program": "our DFT code", "energy_above_hull_meV_per_atom": 0, "magnetic_order": "none"}, "notes_on_the_results": {"notes": ["Charges from +3 to −1 were calculated, in a supercell of 48 atoms whose images lie 11.1 Å apart. There, at one mean-value k-point, away from Γ, VASP relaxed 17 defect structures with PBEsol, and then, with r²SCAN, the best at each charge that the defect held. A relaxation stops, often at its first step in the second functional, once it is predicted to gain under 4 meV more in the first or 8 meV in the second, and that gain is counted. One that runs out of steps may have up to 50 meV left. The size correction (after Kumagai and Oba) uses a static permittivity of 12.3 to 16.2 by axis. Of two sites it is on the one that is lowest at a charge of −1, by 0.02 eV in PBEsol. Its other charges were started only there, and on another site its levels may differ.", "The level (+1/0) isn't settled, since if the localised hole comes out too deep, it comes out too near the valence band. The crossing (+1/−1) doesn't depend on that, and lies 0.40 eV above the valence-band top. At the level (0/−1) the hole is localised on and around one Si (one with 1 Al, 5 Na and 2 Si neighbours), though it is at the point of spreading. Its energy is taken from the orbital that it empties, in the distorted cell with that orbital filled, since r²SCAN would spread it out, and moves with the valence-band top from r²SCAN to HSE06. In our tests holes that spread this far over their neighbours came out 0.2 to 0.3 eV too deep in a cell of the usual size.", "At a charge of −1, it has 3 Si at 2.49 to 2.56 Å and 1 Na at 3.01 Å, where Si had 3 Si at 2.38 to 2.41 Å and 1 Na at 3.02 Å. At a charge of +1, it has 2 Si at 2.46 to 2.49 Å and 1 Na at 2.97 Å, where Si had 3 Si at 2.38 to 2.41 Å and 1 Na at 3.02 Å (of which 1 Si is now 3.35 Å away), and lies 0.9 Å off the site. At a charge of +2, with one unpaired electron and 71% of the atoms' spin on two Si, it has 4 Si at 2.55 to 2.75 Å and 3 Na at 3.01 to 3.06 Å, where Si had 3 Si at 2.38 to 2.41 Å and 2 Na at 3.02 to 3.05 Å (of which 1 Si is now 4.01 Å away), and lies 1.7 Å off the site, and one Si atom has moved 0.9 Å towards the defect's site. At a charge of 0 the defect has the localised hole. 26% of its orbital is on one Si, with 26% in all on two more Si and 14% on one Al nearby. The first Si's 2 bonds to Si, of 2.37 to 2.42 Å, shorten by between 0.03 and 0.07 Å, its bond to Al, of 2.56 Å, lengthens by 0.12 Å, and its 5 bonds to Na, of 2.96 to 3.16 Å, lengthen by between 0.01 and 0.16 Å.", "The following capture's numbers are only for information, and aren't settled, since the carrier is loosely trapped, and in GaN such a one's emission came out 0.8 eV too low. At a charge of 0 the defect can capture an electron from the conduction-band bottom, which frees 0.94 eV. The atoms then move, by 2.0 amu^½ Å in mass-weighted distance, and give 0.28 eV to phonons, so the emission peaks at 0.66 eV. Of that relaxation, 0.11 eV is the correction for the cell's size, mostly for the ions' polarisation beyond it. The motion and its forces are only those within the cell. By the forces that set off that motion, the phonons' mean energy is 28 meV, and so the Huang–Rhys factor is 10. That makes the band 0.21 eV wide at half its height in the cold, and 0.30 eV at 300 K. The two states' parabolas cross 0.39 eV up, which is the classical barrier to capture without light. Any error in HSE06's gap passes into these energies.", "At a charge of +2 the last hole lies on the host, is repelled by the defect, and is bound by less than the valence-band top moves from r²SCAN to HSE06, so that charge isn't counted. Whether a charge more positive than +1 is stable isn't known, since that turns on an energy that this method can't give.", "These numbers aren't settled, and are only for information. With the Fermi level at the valence-band top, the formation energy came out at 2.09 eV at a charge of +3 and 1.00 eV at +2. Counted from the valence-band top, the runs put the level (+2/+1) at 0.06 eV and the level (+1/0) at 0.07 eV."]}, "run_times": {"this_property": ["Our DFT code, r²SCAN single point (16 atoms, 24 k-points): 5 s on 4 vCPUs (AMD EPYC).", "Our DFT code, HSE06 single point with band energies (16 atoms, 60 k-points, bands at 4 k-points): 2.6 min on 32 vCPUs (Intel Xeon).", "Our DFT code, r²SCAN single point with band energies (16 atoms, 60 k-points, bands at 4 k-points): 8 s on 4 vCPUs (AMD EPYC 9R45).", "Our DFT code, r²SCAN DFPT Γ-point phonons, permittivity and Born charges with their ground state (16 atoms, 48 k-points, further k-points of its own for the field's response): 78 s on 16 vCPUs (AMD EPYC).", "pydefect, finite-size charge corrections, 30 runs: 2 to 3 s each on 4 vCPUs, summing to 77 s.", "Its runs, timed or not, include those on the perfect crystal, and any on an element, but not those behind its hull of competing phases."]}}